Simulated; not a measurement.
{"formula": "BiIn3S4", "space_group": "Cc", "property": "Raman spectrum", "method": {"name": "harmonic modes at Γ, from force constants by displacements in r²SCAN+rVV10, and Born charges and Raman tensors by perturbation theory in r²SCAN, with Placzek's formula for a powder's areas at 532 nm and 300 K, off resonance", "program": "The DFT code, with our own scripts for the modes, their symmetries and their areas", "known_error": "In our tests on 40 insulators, half of 110 measured Raman lines were met within 1.4%, and nine in ten within 7%; the line of largest area was the one that is measured strongest in 8 of 10 crystals (whose spectra we took from memory), and no efficiency was set against a measured one."}, "notes": ["Strongest means of largest area. Widths aren't calculated, and a narrow line may stand taller.", "Only a few kinds of bond are examined in naming a mode's motion, so it may also stretch others.", "The vibrations are calculated without spin–orbit coupling, which can shift them with such heavy atoms.", "Stability away from Γ wasn't calculated.", "The remaining notes are on the crystal's structure and ground state.", "With spin–orbit coupling a gap in r²SCAN+rVV10 is usually too narrow, so it needn't be nearer the real one than the gap without."], "caution": "Some of these results are doubtful; see the notes after them.", "structure": {"cell": {"a": 13.401, "b": 7.148, "c": 8.696, "beta": 102.54}, "sites": [["Bi", "4a", 0, 0.0901, 0], ["In", "4a", 0.0297, 0.3911, 0.7802], ["In", "4a", 0.278, 0.0822, 0.6333], ["In", "4a", 0.3022, 0.3843, 0.287], ["S", "4a", 0.1734, 0.3974, 0.6315], ["S", "4a", 0.1995, 0.0974, 0.3321], ["S", "4a", 0.3701, 0.2204, 0.0705], ["S", "4a", 0.453, 0.2276, 0.7365]], "relaxed_in": "r²SCAN+rVV10", "starting_structure": "a calculated one from the Alexandria database"}, "values": {"lines_allowed_by_symmetry": 45, "strongest_line_cm-1": 143, "strongest_line_percent_of_area": 12, "strongest_line_efficiency_1e-9_per_cm_per_sr": 6400, "total_efficiency_1e-9_per_cm_per_sr": 54000, "lines": [{"frequency_cm-1": 34, "symmetry": "A″", "area_percent_of_strongest": null, "kinetic_energy_and_motion": "In 50%, Bi 36%"}, {"frequency_cm-1": 39, "symmetry": "A″", "area_percent_of_strongest": null, "kinetic_energy_and_motion": "In 63%, Bi 20%, S 17%"}, {"frequency_cm-1": 41, "symmetry": "A′", "area_percent_of_strongest": null, "kinetic_energy_and_motion": "Bi 50%, In 43%"}, {"frequency_cm-1": 50, "symmetry": "A″", "area_percent_of_strongest": 42, "kinetic_energy_and_motion": "Bi 50%, In 37%"}, {"frequency_cm-1": 50, "symmetry": "A′", "area_percent_of_strongest": 53, "kinetic_energy_and_motion": "In 67%, Bi 22%"}, {"frequency_cm-1": 57, "symmetry": "A′", "area_percent_of_strongest": 28, "kinetic_energy_and_motion": "In 72%, Bi 18%"}, {"frequency_cm-1": 63, "symmetry": "A′", "area_percent_of_strongest": 28, "kinetic_energy_and_motion": "In 49%, Bi 38%"}, {"frequency_cm-1": 66, "symmetry": "A″", "area_percent_of_strongest": 3, "kinetic_energy_and_motion": "In 67%, Bi 23%"}, {"frequency_cm-1": 70, "symmetry": "A″", "area_percent_of_strongest": 2, "kinetic_energy_and_motion": "In 61%, Bi 29%"}, {"frequency_cm-1": 78, "symmetry": "A′", "area_percent_of_strongest": 11, "kinetic_energy_and_motion": "In 71%, Bi 21%"}, {"frequency_cm-1": 81, "symmetry": "A″", "area_percent_of_strongest": 14, "kinetic_energy_and_motion": "In 74%, Bi 18%"}, {"frequency_cm-1": 84, "symmetry": "A′", "area_percent_of_strongest": 59, "kinetic_energy_and_motion": "In 74%, Bi 16%"}, {"frequency_cm-1": 99, "symmetry": "A″", "area_percent_of_strongest": 9, "kinetic_energy_and_motion": "In 66%, Bi 21%"}, {"frequency_cm-1": 100, "symmetry": "A′", "area_percent_of_strongest": 12, "kinetic_energy_and_motion": "In 75%, S 18%"}, {"frequency_cm-1": 108, "symmetry": "A″", "area_percent_of_strongest": 2, "kinetic_energy_and_motion": "In 70%, S 27%"}, {"frequency_cm-1": 118, "symmetry": "A′", "area_percent_of_strongest": 78, "kinetic_energy_and_motion": "In 59%, S 40%"}, {"frequency_cm-1": 123, "symmetry": "A″", "area_percent_of_strongest": 3, "kinetic_energy_and_motion": "In 58%, S 40%"}, {"frequency_cm-1": 132, "symmetry": "A′", "area_percent_of_strongest": 54, "kinetic_energy_and_motion": "In 65%, Bi 22%"}, {"frequency_cm-1": 135, "symmetry": "A″", "area_percent_of_strongest": 24, "kinetic_energy_and_motion": "In 68%, Bi 21%"}, {"frequency_cm-1": 143, "symmetry": "A′", "area_percent_of_strongest": 100, "kinetic_energy_and_motion": "In 51%, Bi 35%"}, {"frequency_cm-1": 144, "symmetry": "A″", "area_percent_of_strongest": 28, "kinetic_energy_and_motion": "In 52%, Bi 31%, S 16%"}, {"frequency_cm-1": 162, "symmetry": "A″", "area_percent_of_strongest": 13, "kinetic_energy_and_motion": "S 91%; stretches In–S"}, {"frequency_cm-1": 183, "symmetry": "A′", "area_percent_of_strongest": 11, "kinetic_energy_and_motion": "S 84%, In 16%"}, {"frequency_cm-1": 196, "symmetry": "A″", "area_percent_of_strongest": 2, "kinetic_energy_and_motion": "S 55%, In 43%; stretches In–S"}, {"frequency_cm-1": 202, "symmetry": "A′", "area_percent_of_strongest": 7, "kinetic_energy_and_motion": "S 69%, In 29%; stretches In–S"}, {"frequency_cm-1": 207, "symmetry": "A″", "area_percent_of_strongest": 6, "kinetic_energy_and_motion": "S 80%, In 18%; stretches In–S"}, {"frequency_cm-1": 212, "symmetry": "A′", "area_percent_of_strongest": 3, "kinetic_energy_and_motion": "S 81%, In 19%; stretches In–S"}, {"frequency_cm-1": 221, "symmetry": "A″", "area_percent_of_strongest": 3, "kinetic_energy_and_motion": "S 78%, In 22%; stretches In–S"}, {"frequency_cm-1": 221, "symmetry": "A′", "area_percent_of_strongest": 5, "kinetic_energy_and_motion": "S 79%, In 18%; stretches In–S"}, {"frequency_cm-1": 229, "symmetry": "A″", "area_percent_of_strongest": 2, "kinetic_energy_and_motion": "S 77%, In 23%; stretches In–S"}, {"frequency_cm-1": 235, "symmetry": "A′", "area_percent_of_strongest": 11, "kinetic_energy_and_motion": "S 81%, In 19%; stretches In–S"}, {"frequency_cm-1": 243, "symmetry": "A″", "area_percent_of_strongest": 23, "kinetic_energy_and_motion": "S 87%; stretches In–S"}, {"frequency_cm-1": 245, "symmetry": "A′", "area_percent_of_strongest": 70, "kinetic_energy_and_motion": "S 91%; stretches In–S"}, {"frequency_cm-1": 254, "symmetry": "A′", "area_percent_of_strongest": 26, "kinetic_energy_and_motion": "S 84%, In 15%; stretches In–S"}, {"frequency_cm-1": 255, "symmetry": "A″", "area_percent_of_strongest": 2, "kinetic_energy_and_motion": "S 84%; stretches In–S"}, {"frequency_cm-1": 257, "symmetry": "A′", "area_percent_of_strongest": 9, "kinetic_energy_and_motion": "S 90%; stretches In–S"}, {"frequency_cm-1": 277, "symmetry": "A″", "area_percent_of_strongest": 10, "kinetic_energy_and_motion": "S 92%; stretches In–S"}, {"frequency_cm-1": 281, "symmetry": "A′", "area_percent_of_strongest": 29, "kinetic_energy_and_motion": "S 84%, In 16%; stretches In–S"}, {"frequency_cm-1": 282, "symmetry": "A″", "area_percent_of_strongest": 10, "kinetic_energy_and_motion": "S 87%; stretches In–S"}, {"frequency_cm-1": 287, "symmetry": "A′", "area_percent_of_strongest": 15, "kinetic_energy_and_motion": "S 89%; stretches In–S"}, {"frequency_cm-1": 288, "symmetry": "A″", "area_percent_of_strongest": 5, "kinetic_energy_and_motion": "S 89%; stretches In–S"}, {"frequency_cm-1": 299, "symmetry": "A′", "area_percent_of_strongest": 17, "kinetic_energy_and_motion": "S 90%; stretches In–S"}, {"frequency_cm-1": 300, "symmetry": "A″", "area_percent_of_strongest": 7, "kinetic_energy_and_motion": "S 91%; stretches In–S"}, {"frequency_cm-1": 304, "symmetry": "A′", "area_percent_of_strongest": 8, "kinetic_energy_and_motion": "S 93%; stretches In–S"}, {"frequency_cm-1": 305, "symmetry": "A″", "area_percent_of_strongest": 11, "kinetic_energy_and_motion": "S 92%; stretches In–S"}], "optical_modes_by_where_symmetry_allows_them": {"Raman and infrared": "22A′ + 23A″"}, "mean_electronic_permittivity": 9.55}, "ground_state": {"method": "r²SCAN+rVV10", "program": "dft", "energy_above_hull_meV_per_atom": 118, "magnetic_order": "none"}, "notes_on_the_results": {"notes": ["Its lines under 50 cm⁻¹ aren't counted among the strongest, in the shares or in the efficiencies. They lie close to the laser's own line, and their areas go nearly as the inverse square of an unsure frequency. As calculated, and in percent of the strongest line above 50 cm⁻¹, those areas are 65 at 34, 56 at 39 and 330 at 41 cm⁻¹.", "The line at 118 cm⁻¹ is 78% as strong as the strongest, so the calculation's error could make them change places.", "A spectrum might not resolve the strongest and the line at 143.6 cm⁻¹. As one line, they would have an efficiency of 8182 × 10⁻⁹ per cm and steradian, but only vibrations that symmetry makes equal count as one line here.", "In the vibration at 143 cm⁻¹, with the largest move of an atom taken as 0.1 Å, the first-order changes of length include −0.07 to +0.07 Å for In–S (2.50 to 2.65 Å long, and changing most at 2.65) and +0.09 to +0.17 Å for In–Bi (2.89 to 2.96 Å long, and changing most at 2.89).", "For the three strongest lines above 50 cm⁻¹, the sites with at least 15% of the kinetic energy are: Bi (35%) and In3 (27%) in the A′ line at 143 cm⁻¹; S1 (34%), In3 (29%) and In1 (18%) in the A′ line at 118 cm⁻¹; S4 (41%) and S3 (35%) in the A′ line at 245 cm⁻¹. An element's sites are numbered in the structure's order.", "With a least direct gap of only 0.90 eV in r²SCAN+rVV10, the Raman strengths are rough, and in our test a gap of 1.2 eV gave ZnO the wrong strongest line. They grow fast as a gap narrows, so any error in the gap shows in them, and a laser of 2.33 eV that is near the real gap, or above it, gives other strengths, by resonance.", "Polar modes are given at their transverse frequencies, with only the Raman area that is scattered within about 15 cm⁻¹ of those. Their longitudinal and oblique waves scatter at other frequencies, up to 315 cm⁻¹, and are left out of the lines, the total and the shares.", "The remaining notes are on the crystal's structure and ground state.", "Spin–orbit coupling narrows the gap in r²SCAN+rVV10 little, if at all. In our tests on such compounds of Pb, Bi or Po, that gap was typically 20 to 30% narrower than HSE06's, which may itself be too wide."]}, "run_times": {"this_property": ["r²SCAN+rVV10 finite-difference Γ-point phonons with their ground state (16 atoms, 72 k-points): 6.9 min on 16 vCPUs (AMD EPYC).", "r²SCAN DFPT permittivity and Born charges with their ground state (16 atoms, 72 k-points, 180-point k-mesh for the density and further k-points of its own for the field's response): 3.0 min on 16 vCPUs (AMD EPYC).", "r²SCAN DFPT Raman tensors and χ⁽²⁾ with their ground state (16 atoms, 48 k-points, 384-point k-mesh for the density and further k-points of its own for the field's response): 14 min on 16 vCPUs (AMD EPYC).", "Together these used 6.3 vCPU-hours."]}}